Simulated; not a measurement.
{"formula": "Mg6Cu2Ag", "space_group": "Immm", "property": "orbital make-up of the electronic states", "method": {"name": "r²SCAN, with Löwdin's projections of the states", "program": "our DFT code", "known_error": "In our tests on 61 crystals, our DFT code and VASP agreed within 0.05 eV on a centre and 1 point on a share nine times in ten, but another choice of orbitals often changes a share by 10 to 60% of itself, and typically moves a centre by 0.1 eV, or by 0.3 for an early metal's d and 0.7 for a metal's p."}, "notes": ["Our DFT code projects the states on free atoms' orbitals, made orthogonal by Löwdin's method, and our own script averages over energy, so counts and shares are approximate.", "A shell's centre is the mean energy of the middle 80% of its filled states, over all its element's atoms, and its marks are the means around their 10% and 90% points. Its count includes its share of the bonds, so a formally empty shell has one too.", "Energies are from the Fermi level, and states are counted down to −12 eV. A shell may have gaps between its marks, so its centre is a mean and needn't be a level. Weight in a distant band can pull a mark far out, and the centre too.", "Densities of states are of both spins, and are converged to about 5%, except beside narrow peaks and in dips. Those at the Fermi level are averaged over about 0.1 eV, so beside a steep edge they take in its tail."], "caution": "Some of these results are doubtful; see the notes after them.", "values": {"filled_shells": {"Cu 3d": {"electrons_per_atom": 9.9, "centre_eV": -3.35, "lower_mark_eV": -3.9, "upper_mark_eV": -2.7}, "Ag 4d": {"electrons_per_atom": 9.9, "centre_eV": -5.41, "lower_mark_eV": -5.7, "upper_mark_eV": -4.8}}, "states_at_the_fermi_level_per_eV_per_atom": 0.28, "mean_states_per_eV_per_atom_in_ranges_from_the_fermi_level": {"−1.5 to 0 eV": 0.35, "−0.3 to 0 eV": 0.31, "0 to 0.3 eV": 0.27, "0 to 1.5 eV": 0.31}, "shares_at_the_fermi_level_percent": {"Cu 3d": 3, "Ag 4d": 1, "the rest": 96}, "states_at_the_fermi_level_per_eV_per_atom_of_its_element": {"Cu 3d": 0.041, "Ag 4d": 0.021}}, "structure": {"cell": {"a": 8.324, "b": 8.654, "c": 9.32}, "sites": [["Mg", "8l", 0, 0.2048, 0.1694], ["Mg", "8m", 0.3018, 0, 0.2487], ["Mg", "8n", 0.3143, 0.2825, 0], ["Cu", "4e", 0.1568, 0, 0], ["Cu", "4i", 0, 0, 0.3723], ["Ag", "2b", 0, 0.5, 0.5], ["Ag", "2d", 0.5, 0, 0.5]], "relaxed_in": "r²SCAN", "starting_structure": "a calculated one from the Alexandria database"}, "ground_state": {"method": "r²SCAN", "program": "our DFT code", "energy_above_hull_meV_per_atom": 25, "magnetic_order": "none"}, "notes_on_the_results": {"notes": ["Within 1.5 eV of the Fermi level the density of states, per eV and atom and averaged over about 0.1 eV, is highest (0.41) at −0.40 eV. Within 1.5 eV of the Fermi level it is lowest (0.26) at +0.05 eV.", "The rest of the states lies in shells that aren't named, such as most elements' outer s, or in no orbital, as between the atoms. At the Fermi level it is so large that the named shells are a poor description. Most metals' empty p shells aren't projected on, so their neighbours' counts and shares take in part of that weight."]}, "run_times": {"this_property": ["Our DFT code, r²SCAN single point with density of states (18 atoms, 6×6×6 k-mesh, 11×11×11 k-mesh for the density of states): 93 s on 16 vCPUs (Intel Xeon)."]}}